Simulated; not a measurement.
{"material": "amorphous SiO₂/largely crystalline HfO₂ with an oxide layer of 75% Ga and 25% Be", "family": "dipole layers between amorphous silica and largely crystalline hafnia", "design": {"dopant": "Be", "codopant": "Ga", "share": 75}, "added_cations_1e14_per_cm2": {"Be": 1.81, "Ga": 5.44}, "method": "Learned potentials made this structure. NEP89 quenched the two films, and PET-MAD relaxed them, and then, with every mass set to 25 u, melted the middle of the stack at 5000 K, held it at 3200 K for 4.5 ps, cooled it to 1400 K in 9 ps and then to 100 K, and relaxed it. r²SCAN at 500 eV (PAW, Γ point, dipole correction) then relaxed it for up to 12 steps, towards 0.12 eV/Å. Atoms tagged 0 stayed where the potentials put them, and those tagged 2 moved as one body. The undoped stacks' and crystalline oxides' values were calculated beforehand in the DFT code, with the same PAW files. A threshold shift is the vacuum step of a blank, which is the same stack with a layer of HfO₂, less this stack's.", "check_against_measurements": "This method missed its check: for six elements, differences between mean shifts were 0.32 V off, where 0.25 was allowed and predicting no change gives 0.44. That supports a large change's direction, and not its size. The other quantities are unchecked. No measured shift was compared for Be. No measured shift was compared for Ga.", "limits": "There is no silicon channel, gate metal or fixed charge, and the layer was put at the interface by hand. The potentials have no explicit long-range electrostatics. PET-MAD's energies favour large dipoles more than r²SCAN's do, so it probably exaggerates differences between layers. The slab's free faces can set its gap. The melt's height is fixed by an assumed volume for each oxide, which the added thickness mostly repeats.", "note": "This is one small glass. Its step scatters from glass to glass by 0.6 to 1.2 V, depending on the layer, so only the mean of many is a prediction. A state's shares are as the DFT code divides it among the atoms, and another division would give other shares.", "zero_of_the_shifts": "The blank only adds HfO₂ to HfO₂, which should shift nothing, yet its vacuum step lies 0.26 ± 0.05 V from that of the stack with no layer, for an unknown cause. So the zero of these shifts is unsure by about that much, and those from the blank were mostly more negative than the measured ones.", "threshold_shift_of_all_cells_V": {"mean": 0.163, "standard_error": 0.08, "cells": 128, "mean_from_the_stack_with_no_layer": 0.428}, "r2SCAN": {"vacuum_step_hafnia_less_silica_eV": -1.166, "slab_gap_eV": 4.361, "highest_filled_state_shares": {"Si": 0.01, "O": 0.95, "Hf": 0.03, "Be": 0.0, "Ga": 0.01}, "lowest_empty_state_shares": {"Si": 0.07, "O": 0.57, "Hf": 0.14, "Be": 0.02, "Ga": 0.2}, "threshold_shift_V": 0.545, "largest_force_left_eV_per_angstrom": 0.097, "dopants": {"Be": {"effective_coordination_number": 3.4, "oxygen_bond_angstrom": 1.595, "share_of_its_oxygens_on_Si": 0.14, "share_of_its_oxygens_on_Hf": 0.71}, "Ga": {"effective_coordination_number": 3.76, "oxygen_bond_angstrom": 1.836, "share_of_its_oxygens_on_Si": 0.6, "share_of_its_oxygens_on_Hf": 0.45}}, "Si_O_Si_bridges": 37, "oxygens_on_one_Si": 22, "O_O_bonds": 0}, "structure_from_the_learned_potentials": {"cell_angstrom": [10.5, 10.5, 29.0], "elements": "Si O O Si Si O O O O Si O O O Si O Si O Si O O O O Si O Si Si Si Si O O Si O O O Si Si Si Si O O O O Si O O O Si O O O O O O O O Si O O O O O O O O O Si O Si O Si O Si O O O Hf O O Hf O Hf Hf Hf O O Hf Hf O Hf O O O Hf O Hf O O O O O Hf Hf O O Hf O Hf O O O O O O Hf Hf O O Hf O O O O O Hf O Hf O O O Hf O Hf O O O Hf Hf O O Hf O O O O Be O Ga O Be O Ga Ga O O O O Ga Ga O O Ga O O", "tags": "0111101011101010110111000111001100110100100001010011111111011110001000012122112121212112222112111121222122111121111221221211222222122112121121211111111111111111111", "positions_angstrom": [[6.169, 8.598, 8.755], [10.073, 1.618, 12.56], [9.649, 3.102, 10.054], [9.351, 0.303, 11.834], [9.165, 7.366, 16.593], [3.147, 6.063, 6.996], [3.607, 5.955, 11.344], [7.966, 6.501, 6.252], [5.631, 8.133, 10.224], [5.411, 8.763, 13.983], [9.986, 5.959, 16.301], [3.481, 0.656, 8.415], [8.894, 8.257, 15.3], [1.668, 5.991, 7.686], [6.328, 8.013, 12.862], [1.436, 3.488, 6.387], [10.398, 9.695, 12.366], [0.216, 1.256, 14.09], [7.749, 8.847, 8.946], [5.092, 4.685, 13.42], [5.012, 1.188, 10.434], [1.917, 7.945, 11.423], [9.06, 3.06, 6.732], [9.16, 4.525, 7.377], [2.323, 1.757, 8.603], [0.264, 5.622, 12.694], [4.86, 5.042, 11.857], [2.194, 6.465, 10.754], [2.502, 4.258, 5.374], [5.231, 5.897, 5.596], [8.818, 7.868, 9.645], [9.492, 4.66, 12.752], [0.892, 1.212, 9.125], [1.892, 6.64, 9.166], [6.51, 7.381, 11.386], [4.131, 7.142, 16.307], [6.396, 6.218, 6.74], [0.359, 8.292, 11.684], [6.425, 4.864, 7.677], [9.197, 1.808, 7.766], [7.277, 9.257, 18.014], [5.918, 7.503, 7.595], [6.14, 3.351, 7.1], [2.119, 2.193, 7.051], [5.834, 2.175, 8.169], [2.912, 2.766, 9.718], [3.899, 4.96, 6.023], [6.177, 5.82, 11.363], [10.445, 3.09, 5.792], [4.702, 3.563, 6.351], [9.126, 1.192, 19.668], [1.617, 0.553, 14.185], [1.048, 5.435, 11.272], [1.322, 5.344, 13.883], [10.292, 7.184, 12.716], [3.942, 2.349, 10.928], [4.853, 3.656, 11.061], [9.132, 0.602, 10.276], [7.493, 2.953, 6.217], [4.354, 9.702, 13.256], [8.076, 7.393, 11.001], [10.209, 8.45, 10.2], [4.312, 0.678, 16.111], [9.209, 6.753, 8.584], [0.376, 6.528, 6.765], [5.028, 0.92, 8.834], [7.937, 0.039, 12.67], [9.854, 1.72, 9.248], [5.696, 10.062, 8.334], [9.309, 6.097, 7.135], [1.32, 4.409, 7.746], [2.052, 10.46, 19.06], [7.377, 10.254, 21.809], [6.434, 9.59, 14.991], [2.123, 2.519, 23.574], [5.627, 3.89, 22.099], [7.958, 6.68, 17.512], [4.581, 7.754, 14.9], [3.879, 6.474, 23.202], [1.994, 8.949, 19.721], [2.127, 3.889, 22.101], [5.33, 10.18, 17.561], [9.126, 9.14, 22.102], [3.634, 0.062, 18.644], [5.63, 5.329, 23.625], [7.392, 2.342, 19.429], [9.12, 10.169, 18.336], [7.375, 7.728, 21.617], [0.379, 6.476, 23.202], [0.374, 7.728, 21.617], [9.127, 7.77, 23.575], [5.875, 6.314, 19.423], [4.006, 7.34, 19.561], [5.628, 0.079, 23.624], [0.372, 7.412, 19.589], [4.499, 8.213, 17.569], [2.137, 6.566, 20.172], [3.164, 1.848, 12.216], [2.124, 7.769, 23.577], [3.621, 5.509, 18.685], [2.126, 9.14, 22.103], [7.378, 6.475, 23.201], [3.872, 7.728, 21.618], [9.077, 6.41, 19.772], [0.377, 1.226, 23.199], [0.377, 10.253, 21.811], [0.49, 2.349, 19.408], [2.22, 2.034, 18.081], [2.072, 3.726, 19.972], [3.207, 2.752, 14.79], [0.373, 2.477, 21.615], [8.045, 1.181, 17.338], [0.172, 2.718, 14.822], [9.154, 4.992, 18.323], [7.332, 7.727, 19.433], [9.127, 0.078, 23.625], [3.87, 2.477, 21.616], [3.686, 0.924, 13.925], [0.378, 5.004, 21.812], [2.128, 0.078, 23.626], [4.534, 3.041, 17.722], [5.624, 2.52, 23.57], [2.519, 7.096, 16.399], [5.447, 4.784, 18.1], [2.13, 5.327, 23.626], [3.877, 1.226, 23.2], [9.124, 2.52, 23.571], [3.877, 5.004, 21.812], [5.624, 7.77, 23.573], [9.127, 3.891, 22.099], [9.248, 3.704, 19.952], [7.378, 1.227, 23.198], [3.876, 10.253, 21.812], [10.044, 3.21, 17.593], [0.616, 0.199, 18.303], [5.626, 9.141, 22.101], [3.889, 2.115, 19.494], [7.372, 2.48, 21.614], [10.08, 8.242, 17.677], [8.886, 2.474, 16.103], [9.128, 5.329, 23.625], [9.137, 8.948, 19.972], [7.378, 5.006, 21.809], [5.035, 5.815, 16.482], [6.862, 1.297, 12.659], [0.736, 5.622, 18.493], [1.323, 5.81, 16.692], [5.831, 1.087, 19.042], [2.202, 5.202, 19.352], [7.435, 2.696, 12.287], [8.18, 9.722, 14.52], [1.729, 3.822, 14.694], [5.662, 1.619, 13.567], [5.576, 8.766, 19.99], [5.59, 3.501, 19.975], [9.4, 0.637, 14.954], [9.043, 3.301, 11.724], [6.305, 3.38, 13.774], [7.408, 3.882, 18.033], [7.496, 3.378, 15.146], [3.197, 2.496, 16.608], [2.046, 4.198, 16.441], [2.043, 1.073, 20.253]]}, "structure_after_r2SCAN": {"cell_angstrom": [10.5, 10.5, 29.0], "elements": "Si O O Si Si O O O O Si O O O Si O Si O Si O O O O Si O Si Si Si Si O O Si O O O Si Si Si Si O O O O Si O O O Si O O O O O O O O Si O O O O O O O O O Si O Si O Si O Si O O O Hf O O Hf O Hf Hf Hf O O Hf Hf O Hf O O O Hf O Hf O O O O O Hf Hf O O Hf O Hf O O O O O O Hf Hf O O Hf O O O O O Hf O Hf O O O Hf O Hf O O O Hf Hf O O Hf O O O O Be O Ga O Be O Ga Ga O O O O Ga Ga O O Ga O O", "tags": "0111101011101010110111000111001100110100100001010011111111011110001000012122112121212112222112111121222122111121111221221211222222122112121121211111111111111111111", "positions_angstrom": [[6.169, 8.598, 8.755], [10.073, 1.753, 12.545], [9.665, 3.128, 10.02], [9.349, 0.428, 11.841], [9.04, 7.73, 16.586], [3.147, 6.063, 6.996], [3.554, 5.988, 11.336], [7.966, 6.501, 6.252], [5.604, 8.164, 10.21], [5.331, 8.962, 13.908], [9.838, 6.303, 16.339], [3.481, 0.656, 8.415], [8.841, 8.533, 15.235], [1.668, 5.991, 7.686], [6.195, 8.085, 12.833], [1.436, 3.488, 6.387], [10.419, 9.827, 12.31], [0.21, 1.443, 14.096], [7.749, 8.847, 8.946], [5.034, 4.784, 13.383], [4.988, 1.221, 10.433], [1.892, 8.011, 11.404], [9.06, 3.06, 6.732], [9.16, 4.525, 7.377], [2.323, 1.757, 8.603], [0.158, 5.777, 12.662], [4.828, 5.096, 11.813], [2.153, 6.52, 10.758], [2.502, 4.258, 5.374], [5.231, 5.897, 5.596], [8.81, 7.873, 9.647], [9.406, 4.79, 12.704], [0.892, 1.212, 9.125], [1.892, 6.64, 9.166], [6.474, 7.432, 11.387], [3.951, 7.518, 16.289], [6.396, 6.218, 6.74], [0.342, 8.409, 11.646], [6.425, 4.864, 7.677], [9.197, 1.808, 7.766], [7.126, 9.649, 18.008], [5.918, 7.503, 7.595], [6.14, 3.351, 7.1], [2.119, 2.193, 7.051], [5.834, 2.175, 8.169], [2.899, 2.776, 9.71], [3.899, 4.96, 6.023], [6.149, 5.87, 11.331], [10.445, 3.09, 5.792], [4.702, 3.563, 6.351], [8.938, 1.629, 19.649], [1.606, 0.738, 14.22], [0.976, 5.526, 11.272], [1.194, 5.59, 13.882], [10.204, 7.333, 12.661], [3.941, 2.406, 10.924], [4.856, 3.718, 11.002], [9.102, 0.651, 10.277], [7.493, 2.953, 6.217], [4.344, 9.969, 13.165], [8.048, 7.439, 11.01], [10.191, 8.505, 10.163], [4.276, 0.966, 16.152], [9.209, 6.753, 8.584], [0.376, 6.528, 6.765], [5.028, 0.92, 8.834], [7.921, 0.2, 12.655], [9.854, 1.72, 9.248], [5.696, 10.062, 8.334], [9.309, 6.097, 7.135], [1.32, 4.409, 7.746], [1.879, 10.935, 19.03], [7.198, 10.736, 21.799], [6.37, 9.764, 14.896], [1.944, 3.001, 23.564], [5.448, 4.372, 22.089], [7.804, 7.088, 17.495], [4.385, 8.089, 14.861], [3.7, 6.956, 23.192], [1.781, 9.418, 19.696], [1.948, 4.371, 22.091], [5.192, 10.532, 17.68], [8.947, 9.622, 22.092], [3.488, 0.472, 18.708], [5.451, 5.811, 23.615], [7.228, 2.804, 19.465], [8.966, 10.593, 18.318], [7.197, 8.21, 21.607], [0.2, 6.958, 23.192], [0.195, 8.21, 21.607], [8.948, 8.252, 23.565], [5.701, 6.76, 19.433], [3.832, 7.772, 19.554], [5.45, 0.561, 23.614], [0.212, 7.84, 19.588], [4.308, 8.585, 17.558], [1.97, 7.012, 20.189], [3.186, 2.02, 12.263], [1.945, 8.251, 23.567], [3.448, 5.944, 18.688], [1.947, 9.622, 22.093], [7.2, 6.957, 23.191], [3.693, 8.21, 21.608], [8.914, 6.836, 19.753], [0.198, 1.708, 23.189], [0.198, 10.735, 21.801], [0.308, 2.792, 19.417], [2.088, 2.395, 18.089], [1.898, 4.172, 19.953], [3.151, 3.006, 14.8], [0.194, 2.959, 21.605], [7.962, 1.542, 17.247], [0.174, 2.929, 14.784], [8.985, 5.409, 18.295], [7.186, 8.145, 19.431], [8.948, 0.56, 23.615], [3.692, 2.959, 21.606], [3.697, 1.131, 14.006], [0.2, 5.486, 21.802], [1.949, 0.56, 23.616], [4.382, 3.459, 17.742], [5.445, 3.002, 23.56], [2.342, 7.442, 16.373], [5.281, 5.219, 18.116], [1.951, 5.809, 23.616], [3.698, 1.708, 23.19], [8.945, 3.002, 23.561], [3.698, 5.486, 21.802], [5.446, 8.252, 23.563], [8.948, 4.373, 22.089], [9.091, 4.144, 19.947], [7.199, 1.709, 23.188], [3.697, 10.735, 21.802], [9.892, 3.608, 17.582], [0.434, 0.644, 18.273], [5.448, 9.623, 22.091], [3.739, 2.542, 19.512], [7.194, 2.962, 21.604], [9.914, 8.646, 17.668], [8.889, 2.771, 16.035], [8.949, 5.811, 23.615], [8.964, 9.386, 19.967], [7.199, 5.488, 21.799], [4.867, 6.2, 16.478], [6.844, 1.455, 12.663], [0.594, 6.03, 18.495], [1.184, 6.127, 16.687], [5.701, 1.531, 19.069], [2.025, 5.654, 19.348], [7.429, 2.83, 12.261], [8.105, 9.983, 14.5], [1.691, 4.08, 14.639], [5.691, 1.802, 13.626], [5.4, 9.234, 19.94], [5.402, 3.955, 19.985], [9.364, 0.872, 14.935], [9.034, 3.413, 11.666], [6.326, 3.567, 13.748], [7.226, 4.337, 18.084], [7.515, 3.702, 15.106], [3.067, 2.894, 16.624], [1.925, 4.525, 16.391], [1.849, 1.515, 20.263]]}, "run_times": ["melt and quench of 2 cells with the learned potential PET-MAD, 64 runs (163 atoms): 2,956 to 6,486 s each on 4 vCPUs (AMD EPYC).", "r²SCAN relaxation, 128 runs (163 atoms): 114 to 1,093 s each on 16 vCPUs (AMD EPYC, Intel Xeon).", "HSE06 single point, 4 runs (163 atoms): 380 to 1,127 s each on 16 vCPUs (AMD EPYC, Intel Xeon)."]}